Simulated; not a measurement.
{"step": "Hf(HBr)(NH)Br* → Hf(NH)Br* + HBr*", "face": "HfN(100)", "about": "Part of a network of reactions for the thermal atomic layer deposition of HfN on itself. The slab was cut from the crystal at rev-vdW-DF2's lattice (a = 4.529 Å), and is 6.9 Å thick, with its lowest 50% of atoms held and Hf and N outermost. In rev-vdW-DF2 it had the lowest surface energy of 6 endings with the film's own formula, of 6 low-index faces that aren't polar, each in its smallest cell. In rev-vdW-DF2's tests of this slab with Cl, CO and an adatom, a finer k-mesh than the energies' moved an energy of adsorption by up to 0.02 eV (1.1%), a wider cell (where the site was the same) by 0.01 eV (0.6%), and more held layers by 0.07 eV (3.0%), where the percentages are of those energies' mean size. Its low work function can bring the program's warning of density in the vacuum, but 7.5 Å more vacuum moved the energies of NH₃, NH₂ and Br by at most 0.001 eV (0.1% of their binding). Vibrations are taken on a rigid slab, so by the reduced mass the stretch of a bond to one of its N, other than H's, can be a quarter or more too low.", "method": "Plane-wave PAW DFT in our DFT code. rev-vdW-DF2 made the structures and vibrations, from starts that learned potentials proposed, and r²SCAN+rVV10, optB88-vdW and RPBE are single points on those structures. optB88-vdW is close kin to rev-vdW-DF2, so their agreement shows little, and RPBE has no dispersion, so it binds large fragments too weakly. A star marks what is adsorbed. Each fragment is alone in its cell on a clean face, where a film that grows is crowded and rough. Energies are electronic, with no zero-point energy unless they say so. The slab is Hf40N40, with its lowest 40 atoms held, in a cell of 1.03 nm² by 27.5 Å, with a dipole correction. Its k-mesh is 2×2 shifted for structures and 3×3 for energies, which are extrapolated from a Gaussian smearing of 0.2 eV. Each energy had a search for lower electronic states. rev-vdW-DF2's also tested for a magnet, and the other methods have spin only where it found one. Wavenumbers are with the slab held still, so by the reduced mass the stretch of a bond to one of its atoms is too low, by up to about half where that atom is much the lighter. Reactants and products are each at their lowest found, and apart, from runs that aren't among those timed here. Atoms count as bonded within 1.22 times the sum of their covalent radii plus 0.1 Å, and hollows of different stacking aren't told apart.", "search": "The learned potential PET-MAD began 18 scans and 40 guesses with the bonds half made, and refined the lowest, which it also tried at 24 other places. Another learned potential climbed from 32 copies of the lowest tops. DFT tried 3 of the lowest paths, and a lower one may exist. Moves between sites and conformers are taken to be faster than the step. One calculator jumped between all these structures, which is the likely cause of any warning on its trajectory's energy.", "known_errors": ["Against 15 barriers of small molecules on Ru, Rh, Ir and NiAl, derived from measurements (three are those of functionals that match molecular beams, one of them RPBE), the mean absolute error was 0.41 eV (46% of the mean size) in rev-vdW-DF2, 0.50 (55%) in r²SCAN+rVV10, 0.35 (39%) in optB88-vdW and 0.16 (18%) in RPBE. On average rev-vdW-DF2 put the 7 from the gas 0.56 eV (77%) too low, the 5 splittings on the surface 0.29 eV (31%) too low and the 3 recombinations 0.28 eV (22%) too high. In rev-vdW-DF2, 29 differences between them of over 0.2 eV (0.87 on average) were 58% off, and 86% had the right sign. So rev-vdW-DF2 missed our pass mark (0.2 eV and 25%, with differences under 50% off and 85% right in sign). RPBE met it. Trends between faces are barely tested. No measured case had a halogen, a precursor or a large ligand, or was on Mo or a silicide.", "In all 26 whole reactions that were checked against tabulated enthalpies (of metal halides, carbonyls and RuO₄), all four methods put the way from the gaseous precursor to the film too far uphill, by a mean 1.6 to 1.9 eV a molecule (47% to 57% of the mean size). Their spread doesn't show this error, and how it's shared among the steps is unknown.", "A random 162 steps were searched again on PET-MAD alone, about three times as hard and from another seed. In rev-vdW-DF2 its top was over 0.1 eV lower (about 14% of a typical barrier) in 24, and that much higher in 11. Only 10 of the lower ones were converged saddles that lead to the products, and those were at most 0.5 eV lower.", "As a test of the program alone, VASP made r²SCAN+rVV10 single points on the same structures for 1099 steps of smaller fragments without spin. Its barriers differed from our DFT code's by a mean 0.004 eV (0.6% of their mean size), and by at most 0.03."], "outcome": "The top is a saddle that was converged on DFT's forces, with a negative curvature along its mode. DFT relaxations from its two sides gave the structures before and after it. Those could stop at 0.05 eV/Å, so either may be a shelf and no true minimum.", "top_above_the_reactants_eV": {"rev-vdW-DF2": 0.15, "r²SCAN+rVV10": 0.19, "optB88-vdW": 0.15, "RPBE": 0.07, "range": "0.12 eV, 86% of their mean size (0.04 eV without RPBE)"}, "rates": {"about": "By transition-state theory, at kT/h over the highest in free energy of the top and the two sides, with no tunnelling, diffusion or count of equivalent paths. Where two fragments meet, a constant is per site, and is to be multiplied by both coverages. The adsorbate's atoms vibrate harmonically on a rigid slab, with imaginary modes and those under 50 cm⁻¹ raised to that, which understates the entropy of what is loosely bound.", "°C": [200, 300, 400], "forward": {"rev-vdW-DF2_zero_point_change_to_the_top_eV": -0.02, "rev-vdW-DF2_prefactor_over_the_top_at_300_°C_per_s": "2.0e+12", "log10_rate_constant_per_s": {"rev-vdW-DF2": [10.9, 11.1, 11.3], "r²SCAN+rVV10": [10.4, 10.7, 11.0], "optB88-vdW": [10.9, 11.1, 11.3], "RPBE": [11.7, 11.8, 11.9], "range": [1.3, 1.1, 0.9], "range_without_RPBE": [0.5, 0.4, 0.3]}}}, "in_rev-vdW-DF2": {"apart": {"Hf(HBr)(NH)Br*": "Hf to 4 Hf and 1 N; Br to 1 Hf; N to 1 Hf", "Hf(NH)Br*": "Hf to 4 Hf and 1 N; Br to 1 Hf; N to 1 Hf"}, "along_the_path": {"before": {"eV_against_the_top_on_the_structures_mesh": -0.12, "parting_Hf1–Br2_Å": 3.01, "bonded": "Hf to 4 Hf and 1 N; Br to 1 Hf; N to 1 Hf"}, "top": {"eV_against_the_top_on_the_structures_mesh": 0.0, "parting_Hf1–Br2_Å": 3.75, "bonded": "Hf to 4 Hf and 1 N; Br to 1 Hf; N to 1 Hf"}, "after": {"eV_against_the_top_on_the_structures_mesh": -3.23, "parting_Hf1–Br2_Å": 5.43, "bonded": "Hf to 4 Hf and 1 N; Br to 1 Hf (×2); H to 1 Hf; N to 1 Hf"}}, "at_the_top": {"bonds_to_the_slab_Å": {"Hf1–N(s)": [2.06], "Hf1–Hf(s)": [3.05, 3.15, 3.17, 3.18], "Br4–Hf(s)": [2.88], "N5–Hf(s)": [2.12]}, "own_bonds_Å": {"Br2–H3": 1.45, "Hf1–Br4": 2.71, "Hf1–N5": 1.98, "N5–H6": 1.02}, "bader_charge_e": -0.59, "bader_charges_e": {"Hf1": 1.28, "Br2": -0.22, "H3": 0.15, "Br4": -0.69, "N5": -1.47, "H6": 0.35}, "work_function_eV": {"clean": 2.87, "with_it": 3.53}, "d_band_centre_of_the_bonded_atoms_when_clean_eV": 1.45, "largest_move_of_a_slab_atom_Å": 0.24, "wavenumbers_cm-1": "22i 18 24 51 69 83 98 149 159 186 230 307 397 432 570 638 2270 3440", "structure_Å": "Hf1 0.00 0.00 2.07; Br2 -2.12 1.70 4.65; H3 -1.00 2.31 3.95; Br4 1.18 2.32 2.81; N5 -0.88 -1.77 2.18; H6 -1.22 -2.41 2.91; Hf(s) 1.07 2.11 -0.06; Hf(s) 2.13 -1.03 -0.04; Hf(s) -2.06 1.07 -0.05; Hf(s) -1.02 -2.08 0.09; N(s) 0.03 0.00 0.00"}}, "notes": ["HBr* has no energy, as it relaxed to Br* + H*.", "Past the top further bonds part, to give HfH(NH)Br* + Br*, so the path doesn't end at the equation's products, and any backward rate follows only from detailed balance."], "doubts": ["Some of these results are doubtful; see the notes after them."], "notes_on_the_results": {"doubts": ["No minimum was found for HBr on this face, so the barrier leaves out the products. With HBr as a gas they lie 0.34 eV above the reactants in rev-vdW-DF2, and 0.20 eV above this top, so freeing it takes at least that much more."]}, "run_times": ["a search for a fragment's poses with the learned potential PET-MAD (86 atoms): 517 s on 16 vCPUs (AMD EPYC).", "a search for a step's saddles with the learned potential PET-MAD (86 atoms): 1,153 s on 16 vCPUs (AMD EPYC).", "rev-vdW-DF2 search for a saddle and its ends in our DFT code, with the learned potential PET-MAD choosing the steps, 2 runs (86 atoms): 992 to 2,843 s each on 16 vCPUs (AMD EPYC, Intel Xeon).", "rev-vdW-DF2 relaxation of a slab in our DFT code (80 atoms): 41 s on 16 vCPUs (AMD EPYC).", "rev-vdW-DF2 single point on a slab in our DFT code, with a search for lower electronic states, 3 runs (80 to 86 atoms): 36 to 578 s each on 16 vCPUs (AMD EPYC).", "r²SCAN+rVV10 single point on a slab in our DFT code, with a search for lower electronic states, 2 runs (80 to 86 atoms): 295 to 328 s each on 16 vCPUs (Intel Xeon).", "optB88-vdW single point on a slab in our DFT code, with a search for lower electronic states, 2 runs (80 to 86 atoms): 98 to 99 s each on 16 vCPUs (Intel Xeon).", "RPBE single point on a slab in our DFT code, with a search for lower electronic states, 2 runs (80 to 86 atoms): 91 to 116 s each on 16 vCPUs (AMD EPYC, Intel Xeon).", "searches for saddles and their ends with a learned potential, and not DFT (86 atoms): 36 s on one shared H100.", "rev-vdW-DF2 force constants of an adsorbate by finite differences in our DFT code (86 atoms): 801 s on 16 vCPUs (Intel Xeon)."]}